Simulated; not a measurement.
{"formula": "Ca2YWO6", "space_group": "P2_1/c", "property": "dielectric response", "method": {"name": "r²SCAN+U (U = 3 eV on W) finite displacements for the vibrations and the Born charges, by forces and Berry phases, and HSE06 perturbation theory for the electronic permittivity, at 0 K, in its magnetic order", "program": "dft", "known_error": "In our tests of this method on magnetic insulators in which HSE06 gave a value, most of them with a U, the electronic permittivity was typically 5% from the measured one (12 crystals, whose mean errors reached 10%), and the static one typically 7% (15, many measured at room temperature, whose mean errors reached 21%), but no tested crystal had a moment on a 4d or 5d metal."}, "notes": ["Perturbation theory here doesn't take r²SCAN with spin, so the electronic permittivity is HSE06's, on the same structure.", "The indices and the reflectance, at normal incidence, hold well below the gap and above the vibrations, and the polarisability is by Clausius and Mossotti's relation. A single permittivity is a mean over directions, and the single index and the reflectance follow from the mean electronic permittivity. The principal indices are listed lowest first, and the birefringence is their spread.", "Tensors have x along a and y in the plane of a and b, and a Born tensor is that of the atom at its site's listed position, with a row for each direction of the field. An element's sites are numbered in the structure's order.", "The listed frequencies are harmonic, at Γ and transverse, with each degenerate set given once. Stability away from Γ wasn't calculated.", "The values leave out spin–orbit coupling.", "The remaining notes are on the crystal's structure and ground state.", "The gap in r²SCAN+U may be too narrow, but a U on Mo or W can also open a gap in a crystal that is really a metal.", "The magnetic orders were compared without spin–orbit coupling, which is strong on W, and can change which is lowest.", "r²SCAN+U can choose the wrong magnetic order, or give one to a crystal that really has none.", "A U can give moments to a compound with one d electron that really has none, as it does the metal SrVO₃, and VO₂, whose ions really pair."], "caution": "Some of these results are doubtful; see the notes after them.", "values": {"static_permittivity": 25.7, "electronic_permittivity": 4.24, "ionic_permittivity": 21.5, "refractive_index": 2.06, "principal_refractive_indices": [2.043, 2.06, 2.072], "birefringence": 0.029, "reflectance_below_the_gap": 0.12, "electronic_polarisability_Å3_per_formula_unit": 16.1, "static_permittivity_tensor": [[22.5, 0, 0.1], [0, 21.2, 0], [0.1, 0, 33.5]], "electronic_permittivity_tensor": [[4.21, 0, 0.06], [0, 4.24, 0], [0.06, 0, 4.25]], "born_charges_e": [{"site": "Ca", "mean": 2.42, "tensor": [[2.51, 0.18, 0.08], [0.13, 2.44, 0.05], [-0.02, 0.13, 2.33]]}, {"site": "Y", "mean": 4.4, "tensor": [[4.4, 0.35, -0.56], [-0.36, 4.43, 0.16], [0.46, 0.42, 4.37]]}, {"site": "W", "mean": 6.15, "tensor": [[6.58, -0.2, 0.5], [-0.55, 6.15, -0.25], [-0.09, -0.22, 5.72]]}, {"site": "O1", "mean": -2.63, "tensor": [[-3.34, 1.23, -0.31], [1.29, -2.79, 0.13], [-0.31, 0.13, -1.75]]}, {"site": "O2", "mean": -2.54, "tensor": [[-2.64, -0.98, -0.11], [-1.09, -3.29, -0.35], [-0.19, -0.36, -1.69]]}, {"site": "O3", "mean": -2.53, "tensor": [[-2.02, 0.11, 0.37], [0.19, -1.64, 0.24], [0.34, 0.1, -3.93]]}], "infrared_active_frequencies_cm-1": [83, 91, 115, 122, 123, 131, 164, 174, 179, 195, 207, 208, 218, 228, 249, 256, 268, 292, 293, 315, 325, 331, 348, 369, 395, 415, 443, 499, 505, 513, 513, 559, 563], "permittivity_that_each_adds": [4.49, 0.32, 0.26, 0.61, 0.93, 2.0, 0.01, 1.01, 0.39, 0.34, 2.09, 0.01, 1.27, 0.66, 0.62, 0.13, 0.2, 0.44, 0.02, 0.63, 0.92, 0.55, 0.75, 0.83, 0.1, 0.03, 0.08, 0.34, 0.23, 0.36, 0.32, 0.47, 0.09], "other_optical_frequencies_cm-1": [131, 141, 146, 179, 180, 211, 221, 253, 253, 265, 278, 303, 349, 353, 396, 415, 416, 452, 547, 572, 585, 678, 776, 785], "highest_polar_longitudinal_frequency_cm-1": 740}, "structure": {"cell": {"a": 5.567, "b": 5.792, "c": 9.861, "beta": 125.2}, "sites": [["Ca", "4e", 0.2396, 0.056, 0.7505], ["Y", "2a", 0, 0, 0], ["W", "2d", 0.5, 0, 0.5], ["O", "4e", 0.1644, 0.1759, 0.4495], ["O", "4e", 0.2572, 0.7092, 0.4363], ["O", "4e", 0.3773, 0.0488, 0.2654]], "relaxed_in": "r²SCAN+U (U = 3 eV on W)", "starting_structure": "a calculated one from the Alexandria database"}, "ground_state": {"method": "r²SCAN+U", "program": "dft", "energy_above_hull_meV_per_atom": 61, "magnetic_order": "ferromagnetic", "kind_of_order_is_decided_in_this_method": false}, "notes_on_the_results": {"notes": ["Of the 21.5 that the ions add to the mean permittivity, 4.49 comes from the vibration at 83 cm⁻¹ (kinetic energy 43% O, 31% W, 14% Ca and 12% Y), 2.09 from that at 207 cm⁻¹ (50% Y, 24% O and 19% W) and 2.00 from that at 131 cm⁻¹ (44% Y, 30% Ca, 14% O and 12% W). The polar vibrations' mean frequency, weighted by what each adds and taken over inverse squares, is 138 cm⁻¹.", "The lowest optical vibration's kinetic energy is 43% O, 31% W, 14% Ca and 12% Y, and the highest one's 100% O.", "Where the gap without exact exchange is narrow or closed, as it is here, HSE06's electronic permittivity can be far off.", "The structure's symmetry forbids piezoelectricity.", "For comparison, the crystal was relaxed again and calculated wholly in PBEsol, with a U of 6.2 eV on W. Its volume there is 1.1% smaller. Its gap on the k-mesh is then 1.65 eV. That gives a mean electronic permittivity of 4.56 and a static one of 27.7, with the lowest vibration at 76 cm⁻¹. That relaxation, and any run in PBEsol with phonons or Berry phases, count in this record's times, but not in its values.", "The remaining notes are on the crystal's structure and ground state.", "The lowest calculated mixture of competing phases rests on the fitted energy of W, with which that metal's compounds are usually off by 0.1 eV for each of its atoms, and seldom by over 0.3. Alloys and other metal-rich compounds of W are left out in r²SCAN+U, and one of them might lower the mixture.", "The magnetic order is undecided, since the lowest states are too close to rank with confidence.", "The gap depends on the order: in r²SCAN+U and on the same k-points, another state, with opposed spins and no net moment, has a gap that is 0.35 eV wider."]}, "run_times": {"this_property": ["r²SCAN+U finite-difference Γ-point phonons with their ground state (20 atoms, 96 k-points, spin-polarised): 11 min on 16 vCPUs (AMD EPYC).", "r²SCAN+U single point with Berry-phase polarisation, 31 runs (20 atoms, 245 k-points, spin-polarised): 30 s to 2.3 min each on 16 vCPUs, summing to 40 min.", "HSE06 single point (20 atoms, 36 k-points, spin-polarised): 5.8 min on 16 vCPUs (Intel Xeon).", "HSE06 DFPT permittivity and Born charges with their ground state (20 atoms, 36 k-points, further k-points of its own for the field's response, spin-polarised): 8.2 min on 32 vCPUs (Intel Xeon).", "PBEsol+U single point, 4 runs (20 atoms, spin-polarised): from 9 s (24 k-points, light settings) to 17 s (36 k-points) on 4 vCPUs (Intel Xeon), summing to 52 s.", "PBEsol+U single point (20 atoms, 150 k-points, spin-polarised): 12 s on 16 vCPUs (Intel Xeon).", "PBEsol+U search for the lowest filling of the orbitals, 2 runs (20 atoms, 12 k-points, spin-polarised, light settings): 14 s to 2.5 min each on 4 vCPUs (Intel Xeon).", "PBEsol+U relaxation (20 atoms, 36 k-points, spin-polarised, 6 steps): 14 s on 16 vCPUs (Intel Xeon).", "PBEsol+U single point with band energies, 3 runs (20 atoms, 150 k-points, spin-polarised): from 13 s (bands at 10 k-points) to 19 s (bands at 98 k-points) on 16 vCPUs (AMD EPYC), summing to 48 s.", "PBEsol+U DFPT Γ-point phonons, permittivity and Born charges with their ground state (20 atoms, 60 k-points, further k-points of its own for the field's response, spin-polarised): 2.3 min on 16 vCPUs (AMD EPYC).", "Together these used 21 vCPU-hours."]}}